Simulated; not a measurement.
{"formula": "RaCoCl4", "space_group": "I4_1/amd", "property": "relaxed structure and formation energy", "method": {"name": "r²SCAN+U+rVV10 (U = 2.3 eV on Co)", "program": "dft", "known_error": "On oxides and halides with a U in our tests, it missed measured formation enthalpies by 0.03 eV per atom and volumes by 2% on average."}, "notes": ["DFT took every step of the relaxation. No distortion of lower symmetry was looked for, except any that an order of spins or orbitals brings, so the crystal may be unstable against one.", "The values with spin–orbit coupling rest on a further run, with no atom moved and the spins started along c. All the others leave it out.", "The hull is built from a list of measured and predicted phases of these elements, in the same method. Most of those were relaxed by a learned potential and then loosely by DFT, which in a few left the potential's cell as it was.", "The energies of the metals with a U, and of O₂, F₂ and Cl₂, each have a shift that is fitted to measured formation enthalpies.", "The formation energy is relative to bcc Ra, Co's fitted energy and Cl₂'s fitted energy.", "Our list of phases has no other structure of this formula, so none was compared.", "Nearly all the compounds of Ra from which the hull is built are copies of like elements' compounds, so a missing competing phase is likelier than usual.", "Radium has no stable isotope, so this crystal is radioactive.", "In our tests on five chlorides and bromides, the gap in r²SCAN with a U was up to 1.5 eV too narrow.", "r²SCAN+U+rVV10 can choose the wrong magnetic order, or give one to a crystal that really has none."], "caution": "Some of these results are doubtful; see the notes after them.", "structure": {"origin_choice": 2, "cell": {"a": 9.776, "c": 8.314}, "sites": [["Ra", "4a", 0, 0.75, 0.125], ["Co", "4b", 0, 0.25, 0.375], ["Cl", "16h", 0, 0.069, 0.2032]], "relaxed_in": "r²SCAN+U+rVV10 (U = 2.3 eV on Co)", "before_relaxation": {"source": "a guess, made by putting other elements into another crystal's structure, with its cell estimated from like compounds, by learned potentials and a fit to DFT's volumes", "space_group": "I4_1/amd", "origin_choice": 2, "cell": {"a": 9.817, "c": 8.406}, "sites": [["Ra", "4a", 0, 0.75, 0.125], ["Co", "4b", 0, 0.25, 0.375], ["Cl", "16h", 0, 0.0694, 0.1999]]}}, "values": {"formation_energy_eV_per_atom": -1.911, "energy_above_hull_meV_per_atom": 67, "band_gap_eV": 3.76, "gap_is_direct": false, "least_direct_gap_eV": 3.77, "density_g_per_cm3": 3.57, "volume_Å3_per_atom": 33.11, "magnetic_order": "antiferromagnetic", "kind_of_order_is_decided_in_this_method": true, "net_moment_μB_per_formula_unit": 0.0, "formation_energy_with_spin_orbit_eV_per_atom": -1.909, "band_gap_with_spin_orbit_eV": 3.72, "dimensions_of_bonding": 3, "is_polar": false, "nearest_neighbours_Å": {"Co–Cl": 2.27, "Ra–Cl": 3.19}, "neighbours": {"Ra": "8 Cl (4 at 3.19 and 4 at 3.25 Å) [distorted RaCl₈ triangular dodecahedron]", "Co": "4 Cl at 2.27 Å [CoCl₄ tetrahedron, angles 102 to 113°]", "Cl": "1 Co at 2.27 Å and 2 Ra at 3.19 and 3.25 Å"}, "lowest_mixture_of_other_formulas": [{"formula": "CoCl2", "space_group": "R-3m", "share_of_atoms": 0.5, "formation_energy_eV_per_atom": -1.06, "structure_is_from": "the Materials Project"}, {"formula": "RaCl2", "space_group": "Pnma", "share_of_atoms": 0.5, "formation_energy_eV_per_atom": -2.896, "structure_is_by_analogy": true}], "energy_above_that_mixture_meV_per_atom": 67}, "notes_on_the_results": {"notes": ["Through its 8 Cl, Ra shares edges with 4 Ra and 2 Co, and corners with 4 Co. Through its 4 Cl, Co shares edges with 2 Ra, and corners with 4 Ra.", "The relaxed crystal is itself among the listed phases, one built by analogy with a form of BaCoCl₄.", "Occupations of the d shells' natural orbitals, out of 1 for each spin, with U = 2.3 eV on Co: Co, majority 1.00 × 5 and minority 0.99 × 2, 0.11 × 2, 0.09.", "The electrons with a U may settle in several states, and this is the lowest that a search found in this cell.", "The band gap is indirect, from the zone-boundary point k = (0.5, 0.5, 0.5) to the zone-boundary point k = (0.5, 0.5, 0). The least direct gap lies at the zone-boundary point k = (0.5, 0.5, 0.5). Here k is in the reciprocal axes of the conventional cell."]}, "run_times": {"relaxation_and_ground_state": ["r²SCAN+U+rVV10 single point, 11 runs: from 34 s (12 atoms, 3×3×3 k-mesh, spin-polarised, light settings) to 1.9 min (12 atoms, 3×3×3 k-mesh, spin-polarised) on 4 vCPUs (Intel Xeon), summing to 10 min.", "r²SCAN+U+rVV10 single point, 4 runs (spin-polarised): from 29 s (24 atoms, 12 k-points, light settings) to 47 s (12 atoms, 5×5×5 k-mesh) on 16 vCPUs (Intel Xeon), summing to 2.5 min.", "r²SCAN+U+rVV10 search for the lowest filling of the orbitals, 2 runs (12 atoms, 2×2×2 k-mesh, spin-polarised, light settings): 28 s to 1.7 min each on 4 vCPUs (Intel Xeon).", "r²SCAN+U+rVV10 relaxation (12 atoms, 3×3×3 k-mesh, spin-polarised, 5 steps): 2.1 min on 16 vCPUs (Intel Xeon).", "r²SCAN+U+rVV10 single point with band energies, 3 runs (12 atoms, 5×5×5 k-mesh, spin-polarised): from 32 s (bands at 8 k-points) to 1.7 min (bands at 26 k-points) on 16 vCPUs, summing to 3.6 min.", "r²SCAN+U+rVV10 single point with band energies (12 atoms, 3×3×3 k-mesh, bands at 9 k-points, spin-polarised): 2.1 min on 4 vCPUs (Intel Xeon).", "r²SCAN+U+rVV10+SOC single point with band energies (12 atoms, 3×3×3 k-mesh, bands at 9 k-points): 1.9 min on 16 vCPUs (Intel Xeon).", "Together these used 3.7 vCPU-hours."]}}